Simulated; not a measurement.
{"formula": "PtCu3Au", "space_group": "C2/c", "property": "plasma frequency and Fermi velocity", "method": {"name": "r²SCAN", "program": "The DFT code and BoltzTraP2 26.3.1", "known_error": "In our tests on 28 metals, its plasma frequencies missed the measured ones by 13% in the median and were mostly too high, most of all in the magnets Fe and FeSn, at 1.7 and 2.6 times the measured."}, "notes": ["BoltzTraP2 interpolated the bands from 3248 irreducible k-points. The sums over the Fermi surface are at 300 K, without spin–orbit coupling. The plasma frequency is Drude's, unscreened. All electrons are taken to have one mean free path λ, which isn't calculated. Correlations that make electrons heavier are left out."], "values": {"plasma_frequency_eV": 6.2, "rms_fermi_velocity_1e5_m_per_s": 8.11, "resistivity_times_mean_free_path_1e-16_ohm_m2": 10.7, "lowest_plasma_frequency_eV": 5.92, "highest_plasma_frequency_eV": 6.37, "resistivity_times_mean_free_path_along_best_axis_1e-16_ohm_m2": 10.3, "resistivity_times_mean_free_path_along_worst_axis_1e-16_ohm_m2": 11.5}, "structure": {"cell": {"a": 4.513, "b": 13.676, "c": 4.52, "beta": 104.29}, "sites": [["Pt", "4e", 0, 0.145, 0.25], ["Cu", "4e", 0, 0.5466, 0.25], ["Cu", "4e", 0, 0.7501, 0.25], ["Cu", "4e", 0, 0.9548, 0.25], ["Au", "4e", 0, 0.3527, 0.25]], "relaxed_in": "r²SCAN", "starting_structure": "a calculated one from the Alexandria database"}, "ground_state": {"method": "r²SCAN", "program": "dft", "energy_above_hull_meV_per_atom": 22, "magnetic_order": "none"}, "notes_on_the_results": {"notes": ["The plasma frequency is 6.37 eV at 10° from a, 6.29 along b and 5.92 at 10° from the normal to the ab plane, with a root mean square of 6.20. On their own k-mesh, these sums have 0.30 states per eV and atom at the Fermi level.", "The resistivity times λ is 10.3 × 10⁻¹⁶ Ω m² at 4° from a, 10.5 along b and 11.5 at 4° from the normal to the ab plane, with a harmonic mean of 10.7."]}, "run_times": {"this_property": ["r²SCAN single point with band energies, 11 runs (10 atoms, 336 k-points): from 10 s (bands at 180 k-points) to 36 s (bands at 453 k-points) on 16 vCPUs, summing to 4.2 min.", "BoltzTraP2, band interpolation and Boltzmann transport, 3 runs (10 atoms, 6 bands): from 12 s (180 irreducible k-points) to 17 s (1,175 irreducible k-points) on 4 vCPUs (Intel Xeon), summing to 42 s.", "BoltzTraP2, band interpolation and Boltzmann transport (10 atoms, 6 bands, 3,248 irreducible k-points): 48 s on 32 vCPUs (AMD EPYC).", "Together these used 96 vCPU-minutes."]}}